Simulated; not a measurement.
{"formula": "Sc4CoRh2", "space_group": "R-3m", "property": "Bader charges", "method": {"name": "r²SCAN, with Bader's analysis of the density", "program": "our DFT code", "known_error": "In our tests on over 100 crystals, our DFT code's and VASP's mean charges of an element differed by 0.01 e in the median, and by about 0.3 e at most, in perchlorates, where our DFT code's match a calculation with all the electrons."}, "notes": ["A Bader charge is not an oxidation state: in a salt it's usually smaller, and in an alloy it also counts how the atoms share the space.", "Our own script averages the atoms' charges, and gives any maximum of the density on a bond between two like atoms of a non-metal or metalloid to those atoms.", "Electrons between the atoms, as in an electride, count as an atom's unless the density has a maximum there.", "The remaining notes are on the crystal's structure and ground state.", "r²SCAN puts the magnetic metals Cr, Fe and Co too low in energy beside many of their compounds, so one that has been made can seem unstable, most of all where that element is among its competing phases.", "r²SCAN can give a metal moments that are too large, or that the real one lacks, and can choose the wrong order."], "caution": "The crystal's structure or ground state is in some doubt; see the notes after the results.", "values": {"mean_charges_e": {"Sc": 1.45, "Co": -1.08, "Rh": -2.36}, "mean_basin_volumes_Å3": {"Sc": 11.8, "Co": 18.6, "Rh": 31.1}}, "structure": {"cell": {"a": 4.497, "c": 21.92}, "sites": [["Sc", "6c", 0, 0, 0.1252], ["Sc", "6c", 0, 0, 0.3761], ["Co", "3a", 0, 0, 0], ["Rh", "6c", 0, 0, 0.2523]], "relaxed_in": "r²SCAN", "starting_structure": "a calculated one from the Alexandria database"}, "ground_state": {"method": "r²SCAN", "program": "our DFT code", "energy_above_hull_meV_per_atom": 74, "magnetic_order": "antiferromagnetic"}, "notes_on_the_results": {"notes": ["The remaining notes are on the crystal's structure and ground state.", "In its magnetic order, a distortion strains the crystal by up to 0.5%, which is averaged out in the structure that is given."]}, "run_times": {"this_property": ["Our DFT code, r²SCAN single point with Bader charges (14 atoms, 432 k-points, spin-polarised): 75 s on 16 vCPUs (AMD EPYC)."]}}